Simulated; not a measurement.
{"formula": "AgPS", "space_group": "Pnma", "property": "Raman spectrum", "method": {"name": "harmonic modes at Γ, from force constants, Born charges and Raman tensors by perturbation theory in r²SCAN, with Placzek's formula for a powder's areas at 532 nm and 300 K, off resonance", "program": "The DFT code, with our own scripts for the modes, their symmetries and their areas", "known_error": "In our tests on 40 insulators, half of 110 measured Raman lines were met within 1.4%, and nine in ten within 7%."}, "notes": ["Strongest means of largest area. Widths aren't calculated, and a narrow line may stand taller.", "Only a few kinds of bond are examined in naming a mode's motion, so it may also stretch others.", "Wavevectors q are in the reciprocal axes of the conventional cell.", "The remaining notes are on the crystal's structure and ground state.", "r²SCAN puts Cu's and Ag's filled d levels too high, so such a compound's gap is typically 0.6 to 1.1 eV too narrow, and can close."], "caution": "Some of these results are doubtful; see the notes after them.", "structure": {"cell": {"a": 11.992, "b": 3.541, "c": 5.878}, "sites": [["Ag", "4c", 0.1468, 0.25, 0.0913], ["P", "4c", 0.0013, 0.25, 0.3739], ["S", "4c", 0.3428, 0.25, 0.2666]], "relaxed_in": "r²SCAN", "starting_structure": "a calculated one from the Alexandria database"}, "values": {"lines_allowed_by_symmetry": 18, "strongest_line_cm-1": null, "strongest_line_percent_of_area": null, "strongest_line_efficiency_1e-9_per_cm_per_sr": null, "total_efficiency_1e-9_per_cm_per_sr": null, "lines": [{"frequency_cm-1": 33, "symmetry": "B1g", "area_percent_of_strongest": null, "kinetic_energy_and_motion": "Ag 91%"}, {"frequency_cm-1": 40, "symmetry": "B3g", "area_percent_of_strongest": null, "kinetic_energy_and_motion": "Ag 91%"}, {"frequency_cm-1": 48, "symmetry": "Ag", "area_percent_of_strongest": null, "kinetic_energy_and_motion": "Ag 89%"}, {"frequency_cm-1": 89, "symmetry": "B2g", "area_percent_of_strongest": null, "kinetic_energy_and_motion": "Ag 99%"}, {"frequency_cm-1": 105, "symmetry": "B2g", "area_percent_of_strongest": null, "kinetic_energy_and_motion": "Ag 95%"}, {"frequency_cm-1": 105, "symmetry": "Ag", "area_percent_of_strongest": null, "kinetic_energy_and_motion": "Ag 94%"}, {"frequency_cm-1": 141, "symmetry": "B3g", "area_percent_of_strongest": null, "kinetic_energy_and_motion": "S 87%"}, {"frequency_cm-1": 154, "symmetry": "B1g", "area_percent_of_strongest": null, "kinetic_energy_and_motion": "S 88%"}, {"frequency_cm-1": 213, "symmetry": "B2g", "area_percent_of_strongest": null, "kinetic_energy_and_motion": "S 77%, P 22%"}, {"frequency_cm-1": 214, "symmetry": "Ag", "area_percent_of_strongest": null, "kinetic_energy_and_motion": "S 67%, P 22%"}, {"frequency_cm-1": 261, "symmetry": "Ag", "area_percent_of_strongest": null, "kinetic_energy_and_motion": "S 77%, P 18%"}, {"frequency_cm-1": 277, "symmetry": "B2g", "area_percent_of_strongest": null, "kinetic_energy_and_motion": "S 77%, P 19%"}, {"frequency_cm-1": 379, "symmetry": "B3g", "area_percent_of_strongest": null, "kinetic_energy_and_motion": "P 96%"}, {"frequency_cm-1": 383, "symmetry": "B1g", "area_percent_of_strongest": null, "kinetic_energy_and_motion": "P 97%"}, {"frequency_cm-1": 462, "symmetry": "B2g", "area_percent_of_strongest": null, "kinetic_energy_and_motion": "P 91%"}, {"frequency_cm-1": 466, "symmetry": "Ag", "area_percent_of_strongest": null, "kinetic_energy_and_motion": "P 94%"}, {"frequency_cm-1": 499, "symmetry": "B2g", "area_percent_of_strongest": null, "kinetic_energy_and_motion": "P 66%, S 34%; stretches P–S"}, {"frequency_cm-1": 512, "symmetry": "Ag", "area_percent_of_strongest": null, "kinetic_energy_and_motion": "P 60%, S 40%; stretches P–S"}], "optical_modes_by_where_symmetry_allows_them": {"Raman": "6Ag + 3B1g + 6B2g + 3B3g", "infrared": "5B1u + 2B2u + 5B3u", "neither Raman nor infrared": "3Au"}, "mean_electronic_permittivity": 9.09}, "ground_state": {"method": "r²SCAN", "program": "dft", "energy_above_hull_meV_per_atom": 35, "magnetic_order": "none"}, "notes_on_the_results": {"notes": ["In r²SCAN the least direct gap is only 0.49 eV, under our limit of 0.7 eV, below which a response of third order depends strongly on the gap, and may not be converged. So the lines' areas are unsettled, and nothing that rests on them counts as a value.", "Its lines under 50 cm⁻¹ aren't counted among the strongest, in the shares or in the efficiencies. They lie close to the laser's own line, and their areas go nearly as the inverse square of an unsure frequency. As calculated, and in percent of the strongest line above 50 cm⁻¹, those areas are 12 at 33, 5 at 40 and 20 at 48 cm⁻¹.", "By the unsettled areas, the line of largest area above 50 cm⁻¹, at 141 cm⁻¹ and of symmetry B3g, has an efficiency of 12147 × 10⁻⁹ per cm and steradian, and 26% of the area of all the lines above 50 cm⁻¹. Together, they have 47044 × 10⁻⁹ per cm and steradian.", "In the vibration at 141 cm⁻¹, with the largest move of an atom taken as 0.1 Å, the first-order changes of length include −0.03 to +0.03 Å for P–P (2.31 Å long) and −0.08 to +0.08 Å for Ag–S (2.57 to 2.61 Å long, and changing most at 2.61).", "With a least direct gap of only 0.49 eV in r²SCAN, the Raman strengths are rough, and in our test a gap of 1.2 eV gave ZnO the wrong strongest line. They grow fast as a gap narrows, so any error in the gap shows in them, and a laser of 2.33 eV that is near the real gap, or above it, gives other strengths, by resonance.", "The lowest frequency is too near zero to tell whether the crystal would distort, since for such a vibration a real one under 20 cm⁻¹ can't be told from an imaginary one.", "Its harmonic spectrum, by frozen waves, has a mode of 29i cm⁻¹ at q = (1/2, 0, 1/2), so the crystal may distort at 0 K, and all of this is for the undistorted structure."]}, "run_times": {"this_property": ["r²SCAN DFPT Γ-point phonons, permittivity and Born charges with their ground state (12 atoms, 160 k-points, further k-points of its own for the field's response): 1.7 min on 16 vCPUs (AMD EPYC).", "r²SCAN DFPT Raman tensors and χ⁽²⁾ with their ground state (12 atoms, 56 k-points, 532-point k-mesh for the density and further k-points of its own for the field's response): 25 min on 16 vCPUs (AMD EPYC).", "Together these used 7.1 vCPU-hours."]}}